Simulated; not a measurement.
{"formula": "SrPd2GaAl", "space_group": "P4/nmm", "property": "orbital make-up of the electronic states", "method": {"name": "r²SCAN, with Löwdin's projections of the states", "program": "our DFT code", "known_error": "In our tests on 61 crystals, our DFT code and VASP agreed within 0.05 eV on a centre and 1 point on a share nine times in ten, but another choice of orbitals often changes a share by 10 to 60% of itself, and typically moves a centre by 0.1 eV, or by 0.3 for an early metal's d and 0.7 for a metal's p."}, "notes": ["Our DFT code projects the states on free atoms' orbitals, made orthogonal by Löwdin's method, and our own script averages over energy, so counts and shares are approximate.", "A shell's centre is the mean energy of the middle 80% of its filled states, over all its element's atoms, and its marks are the means around their 10% and 90% points. Its count includes its share of the bonds, so a formally empty shell has one too.", "Energies are from the Fermi level, and states are counted down to −12 eV, or −17 for Ga 4s, Ga 4p and Al 3p. A shell may have gaps between its marks, so its centre is a mean and needn't be a level. Weight in a distant band can pull a mark far out, and the centre too.", "Densities of states are of both spins, and are converged to about 5%, except beside narrow peaks and in dips. Those at the Fermi level are averaged over about 0.1 eV, so beside a steep edge they take in its tail.", "The rest of the states lies in shells that aren't named, such as most elements' outer s, or in no orbital, as between the atoms. Most metals' empty p shells aren't projected on, so their neighbours' counts and shares take in part of that weight.", "The empty d shell of Sr is projected on for the shares, and not for the counts.", "The d shell of Sr is wide enough to take in part of the neighbours' states, so its weight at the Fermi level can be too high."], "structure": {"origin_choice": 2, "cell": {"a": 4.38, "c": 10.398}, "sites": [["Sr", "2c", 0.25, 0.25, 0.2427], ["Pd", "2a", 0.75, 0.25, 0], ["Pd", "2c", 0.25, 0.25, 0.6287], ["Ga", "2c", 0.25, 0.25, 0.878], ["Al", "2b", 0.75, 0.25, 0.5]], "relaxed_in": "r²SCAN", "starting_structure": "a calculated one from the Open Quantum Materials Database"}, "values": {"filled_shells": {"Pd 4d": {"electrons_per_atom": 9.4, "centre_eV": -3.52, "lower_mark_eV": -4.7, "upper_mark_eV": -2.4}, "Ga 4s": {"electrons_per_atom": 1.4, "centre_eV": -6.56, "lower_mark_eV": -8.0, "upper_mark_eV": -1.6}, "Ga 4p": {"electrons_per_atom": 2.3, "centre_eV": -2.68, "lower_mark_eV": -4.7, "upper_mark_eV": -0.4}, "Al 3p": {"electrons_per_atom": 2.2, "centre_eV": -2.88, "lower_mark_eV": -6.2, "upper_mark_eV": -0.3}}, "states_at_the_fermi_level_per_eV_per_atom": 0.57, "mean_states_per_eV_per_atom_in_ranges_from_the_fermi_level": {"−1.5 to 0 eV": 0.38, "−0.3 to 0 eV": 0.54, "0 to 0.3 eV": 0.56, "0 to 1.5 eV": 0.46}, "shares_at_the_fermi_level_percent": {"Al 3p": 25, "Ga 4p": 23, "Pd 4d": 20, "Sr 4d": 19, "Ga 4s": 3, "the rest": 11}, "states_at_the_fermi_level_per_eV_per_atom_of_its_element": {"Sr 4d": 0.53, "Pd 4d": 0.28, "Ga 4s": 0.084, "Ga 4p": 0.66, "Al 3p": 0.69}}, "ground_state": {"method": "r²SCAN", "program": "our DFT code", "energy_above_hull_meV_per_atom": 36, "magnetic_order": "none"}, "notes_on_the_results": {"notes": ["Within 1.5 eV of the Fermi level the density of states, per eV and atom and averaged over about 0.1 eV, is highest (0.57) at +0.10 eV. Within 1.5 eV of the Fermi level it is lowest (0.27) at −1.20 eV."]}, "run_times": {"this_property": ["Our DFT code, r²SCAN single point with density of states, 2 runs (10 atoms, 256 k-points, 1,575-point k-mesh for the density of states): 11 to 30 s each on 16 vCPUs.", "Of these, the runs added for the analysis of the shells (methods run: r²SCAN) used 8.0 vCPU-minutes.", "Of these, the runs added for the analysis of the Fermi level (methods run: r²SCAN) used 2.9 vCPU-minutes.", "A calculation may also rest on runs that weren't added for it."]}}